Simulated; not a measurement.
{"formula": "RhIrSi", "space_group": "F-43m", "property": "Bader charges", "method": {"name": "r²SCAN, with Bader's analysis of the density", "program": "our DFT code", "known_error": "In our tests on over 100 crystals, our DFT code's and VASP's mean charges of an element differed by 0.01 e in the median, and by about 0.3 e at most, in perchlorates, where our DFT code's match a calculation with all the electrons."}, "notes": ["A Bader charge is not an oxidation state: in a salt it's usually smaller, and in an alloy it also counts how the atoms share the space.", "Our own script averages the atoms' charges, and gives any maximum of the density on a bond between two like atoms of a non-metal or metalloid to those atoms.", "Electrons between the atoms, as in an electride, count as an atom's unless the density has a maximum there.", "The values leave out spin–orbit coupling."], "values": {"mean_charges_e": {"Rh": -0.46, "Ir": -1.11, "Si": 1.57}, "mean_basin_volumes_Å3": {"Rh": 16.3, "Ir": 20.0, "Si": 7.4}}, "structure": {"cell": {"a": 5.592}, "sites": [["Rh", "4a", 0, 0, 0], ["Ir", "4b", 0.5, 0.5, 0.5], ["Si", "4c", 0.25, 0.25, 0.25]], "relaxed_in": "r²SCAN", "starting_structure": "a calculated one from the Alexandria database"}, "ground_state": {"method": "r²SCAN", "program": "our DFT code", "energy_above_hull_meV_per_atom": 30, "magnetic_order": "none"}, "run_times": {"this_property": ["Our DFT code, r²SCAN single point with Bader charges (3 atoms, 17×17×17 k-mesh): 16 s on 4 vCPUs (AMD EPYC)."]}}